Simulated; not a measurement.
{"formula": "Sr2PdCu4Ge3", "space_group": "P-4m2", "property": "optical response and colour of a metal", "method": {"name": "r²SCAN", "program": "dft", "known_error": "In our tests on 21 metals, its reflectance near 633 nm missed the measured one by 4 percentage points in the median, but by 19 to 28 in copper, TiN and AuAl₂, and in an earlier test by 38 in VN."}, "notes": ["The spectrum is that of independent particles, without local fields or spin–orbit coupling. The free electrons' damping isn't calculated, but taken as 0.1 eV. The transitions between bands are smeared by 0.1 eV, and their lifetimes, which would smooth peaks and dips, are left out.", "A reflectance is a flat surface's at normal incidence, and the colour is that of its mirror reflection in daylight. They and ε are means over polarisations. The film is free-standing and has that mean ε, and the sunlight is AM1.5G. The sphere is far smaller than the wavelength, and a value for a range is a mean over photon energy.", "r²SCAN puts the filled d bands of Cu too high, so any transitions from them begin too low, in a true metal by some tenths of an eV.", "The lowest plasmon is taken as the first energy at which ε₁ rises through zero with an ε₂ under 2, or under 5 if that zero is sharp. The strongest peak of energy loss can lie far higher. Over 8 eV ε₁ often grazes zero, so the plasmon can be many eV wide, and another zero could have counted. Its energy hasn't been tested against measurement."], "values": {"unscreened_plasma_energy_of_free_electrons_eV": 4.52, "least_unscreened_plasma_energy_over_polarisations_eV": 2.37, "polarisation_of_plasmon_and_onset": "across c", "lowest_plasmon_eV": 13.55, "interband_onset_eV": null, "reflectance_percent": {"450 nm": 48, "550 nm": 51, "633 nm": 57, "650 nm": 58}, "permittivity_at_633_nm": {"ε1": -5.7, "ε2": 12}, "interband_ε2": {"0.5 eV": 73, "0.75 eV": 37, "1 eV": 27, "1.25 eV": 17, "1.5 eV": 16, "2 eV": 12, "3 eV": 7.9, "5 eV": 6.3}, "plasmonic_quality_−ε1/ε2_at_633_nm": 0.46, "colour_CIELAB": {"L*": 77, "a*": 2, "b*": 3, "C*": 4}, "sunlight_absorbed_by_an_opaque_piece_percent": 38, "daylight_through_a_10_nm_film_percent": 36, "width_of_hyperbolic_range_eV": 0.0, "absorption_of_a_small_sphere_in_water_um2_per_um3": {"400 to 700 nm": 27, "700 to 1350 nm": 6.8}, "mean_interband_ε2_from_800_to_2500_nm": 29}, "structure": {"cell": {"a": 4.241, "c": 10.185}, "sites": [["Sr", "2g", 0, 0.5, 0.2504], ["Pd", "1a", 0, 0, 0], ["Cu", "1c", 0.5, 0.5, 0.5], ["Cu", "1d", 0, 0, 0.5], ["Cu", "2g", 0, 0.5, 0.866], ["Ge", "1b", 0.5, 0.5, 0], ["Ge", "2g", 0, 0.5, 0.6242]], "relaxed_in": "r²SCAN", "starting_structure": "a calculated one from the Alexandria database"}, "ground_state": {"method": "r²SCAN", "program": "dft", "energy_above_hull_meV_per_atom": 88, "magnetic_order": "none"}, "notes_on_the_results": {"notes": ["The free electrons' plasma energy is 4.52 eV (5.3 across c and 2.4 along c). The plasmon is given for light polarised across c, where the crystal conducts best. That polarisation's ε₁ first rises through zero at 2.74 eV, but with an ε₂ of 11 that is too damped to count as a plasmon. The lowest zero that is sharp, or has little loss, is the plasmon at 13.55 eV. By axis, the lowest plasmons are: none under 8 eV (a zero at 2.74 eV is too damped) across c and 3.12 eV along c.", "For light polarised across c, the ε₂ of the transitions between bands is already over 1 at 0.3 eV, the lowest energy that is looked at, so no onset is given. A clear window, in which it stays under 1 just above the plasmon, is looked for only where the plasmon lies under 5 eV.", "At 633 nm, depending on the polarisation, it reflects 54% across c and 63% along c, a contrast of 9 points.", "The absorption of a small sphere of it in water has no strong, clear peak between 0.5 and 5 eV, but rises to 74 μm² per μm³ by 5 eV. The sphere's plasmon needs ε₁ near −3.5 and a small ε₂.", "From 3.13 eV to 4.26 eV, ε₁ is negative for one polarisation and positive for another, and that is the widest of several such stretches. But to count as hyperbolic it has to be larger in size than ε₂ in both, and no such range is 0.05 eV wide. Within that stretch it comes nearest at 3.20 eV, where ε is −2.5 + 8.2i across c and 1.1 + 3.4i along c."]}, "run_times": {"this_property": ["r²SCAN single point with independent-particle optics (10 atoms, 300 k-points, 75-point k-mesh for the optics, 150 bands, k·p interpolation between the k-points): 67 s on 4 vCPUs (AMD EPYC)."]}}